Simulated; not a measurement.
{"formula": "RuSb2", "space_group": "Pnnm", "property": "the elastic constants, and the bulk, shear and Young's moduli, in a hybrid", "method": {"name": "small strains in a hybrid, starting from the crystal as relaxed in B3LYP", "program": "dft", "run_in": "B3LYP", "as_run": ["The DFT code strained the relaxed crystal in B3LYP. Its stresses aren't corrected for its coarse k-mesh, since r²SCAN's gap is so narrow that a strain may close it."], "in_general": "The crystal is strained slightly along each independent direction, in the hybrid that relaxed it and its own magnetic order. Each cell's atoms are relaxed on a coarse k-mesh, and r²SCAN's change of stress on a fine one corrects for that, except in a magnetic or correlated insulator, or where a strain nearly closes r²SCAN's gap. The moduli are Hill's means at 0 K. The DFT code relaxes the crystal and each strained cell's atoms, and gives the stresses. Our own scripts combine them and fit the constants."}, "caution": "Some of these results are doubtful; see the notes after them.", "values": {"bulk_modulus_in_GPa": 112, "shear_modulus_in_GPa": 84, "Young's_modulus_in_GPa": 201}, "structure": {"cell": {"a": 6.019, "b": 6.796, "c": 3.266}, "sites": [["Ru", "2a", 0, 0, 0], ["Sb", "4g", 0.1828, 0.3602, 0]], "relaxed_in": "B3LYP", "starting_structure": "a measured one from the Crystallography Open Database"}, "notes_on_the_results": {"notes": ["The DFT code strained the relaxed crystal in B3LYP. Its stresses aren't corrected for its coarse k-mesh, since r²SCAN's gap is so narrow that a strain may close it.", "Elastic constants in GPa (atoms relaxed under strains of about 1%, x along a and y in the plane of a and b): C₁₁ = 232, C₁₂ = 70.9, C₁₃ = 70.2, C₂₂ = 264, C₂₃ = 28.2, C₃₃ = 188, C₄₄ = 54.0, C₅₅ = 97.9, C₆₆ = 112.", "A polycrystal, by Hill's mean: bulk modulus 112 GPa, shear modulus 83.6 GPa, Young's modulus 201 GPa, Poisson's ratio 0.20."]}, "run_times": {"this_calculation": ["B3LYP relaxation in a fixed cell for the elastic constants, 7 runs (6 atoms, 72 k-points): from 89 s (4 steps) to 3.5 min (5 steps) on 16 vCPUs, summing to 18 min."]}}